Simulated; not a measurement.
{"formula": "CsScH2As2O8", "space_group": "P-1", "property": "spin–orbit splittings at the band edges", "method": {"name": "r²SCAN with spin–orbit coupling", "program": "dft", "known_error": "In our tests on 11 semiconductors with no atom heavier than tellurium, r²SCAN's split-off energies were typically 5% under the measured ones (in Carrier and Wei, arXiv:cond-mat/0403409), while its gaps are usually too narrow, and its spin splittings have had only one test against measurement (Sakano et al., arXiv:1205.3005)."}, "notes": ["The bands, and so the gap, were made self-consistent with spin–orbit coupling, with no atom moved.", "The crystal has an inversion, which with time reversal keeps every level twofold, so no band's spins are split.", "Coordinates of k are in the reciprocal axes of the conventional cell.", "The remaining notes are on the crystal's structure and ground state.", "The gap in r²SCAN is typically 20 to 30% too narrow, by our tests."], "values": {"r²SCAN_gap_without_the_coupling_eV": 4.89, "r²SCAN_gap_with_the_coupling_eV": 4.89, "valence_top_at": "near k = (0.29, 0, −0.42)", "conduction_bottom_at": "Γ", "valence_spin_splitting_meV": 0, "valence_spin_splitting_coefficient_α_eV_Å": 0, "conduction_spin_splitting_meV": 0, "conduction_spin_splitting_coefficient_α_eV_Å": 0}, "structure": {"cell": {"a": 7.513, "b": 9.413, "c": 10.084, "alpha": 65.41, "beta": 70.81, "gamma": 70.26}, "sites": [["Cs", "1a", 0, 0, 0], ["Cs", "2i", 0.1252, 0.1652, 0.5273], ["Sc", "1h", 0.5, 0.5, 0.5], ["Sc", "2i", 0.2952, 0.278, 0.0557], ["H", "2i", 0.1036, 0.7353, 0.7444], ["H", "2i", 0.2252, 0.5529, 0.2884], ["H", "2i", 0.4235, 0.9554, 0.7724], ["As", "2i", 0.0455, 0.4445, 0.7807], ["As", "2i", 0.4077, 0.649, 0.7845], ["As", "2i", 0.4184, 0.8775, 0.2327], ["O", "2i", 0.0658, 0.3692, 0.2145], ["O", "2i", 0.0957, 0.307, 0.9411], ["O", "2i", 0.1035, 0.63, 0.2616], ["O", "2i", 0.2091, 0.7903, 0.7174], ["O", "2i", 0.2403, 0.4565, 0.6404], ["O", "2i", 0.2429, 0.0485, 0.2071], ["O", "2i", 0.3248, 0.5104, 0.9396], ["O", "2i", 0.3502, 0.7357, 0.3933], ["O", "2i", 0.3856, 0.0743, 0.7506], ["O", "2i", 0.4374, 0.4248, 0.3482], ["O", "2i", 0.4803, 0.8187, 0.0854], ["O", "2i", 0.4886, 0.2359, 0.1885]], "relaxed_in": "r²SCAN", "starting_structure": "a measured one from the Crystallography Open Database"}, "ground_state": {"method": "r²SCAN", "program": "dft", "energy_above_hull_meV_per_atom": 0, "magnetic_order": "none"}, "notes_on_the_results": {"notes": ["Without the coupling, neither edge is a threefold level that lies clear of the other bands, so no split-off energy is given."]}, "run_times": {"this_property": ["r²SCAN+SOC single point with band energies (42 atoms, 3×3×3 k-mesh, with a search for the band edges over many further k-points): 46 s on 16 vCPUs (AMD EPYC)."]}}